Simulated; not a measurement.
{"formula": "YTiO3", "space_group": "Pnma", "property": "orbital make-up of the electronic states", "method": {"name": "r²SCAN+U (U = 1.4 eV on Ti), with Löwdin's projections of the states", "program": "our DFT code", "known_error": "In our tests on eleven compounds of Cr to Ni, VASP's U, which acts on other orbitals than our DFT code's, gave the d states 1 to 9 points more of the valence edge, in one made the lowest empty state another band's, and moved the d states' centre up by up to 0.4 eV and the anion's p down by up to 0.6 in the five where those were compared, while another choice of orbitals often changes a share by 10 to 60% of itself."}, "notes": ["Our DFT code projects the states on free atoms' orbitals, made orthogonal by Löwdin's method, and our own script averages over energy, so counts and shares are approximate.", "A shell's centre is the mean energy of the middle 80% of its filled states, over all its element's atoms, and its marks are the means around their 10% and 90% points. Its count includes its share of the bonds, so a formally empty shell has one too.", "What a shell has below the lowest energy that is counted, as in the 2s bands of N, O and F, is left out, so its count can be short.", "Energies are from the valence-band top, and states are counted down to −12 eV. A shell may have gaps between its marks, so its centre is a mean and needn't be a level. Weight in a distant band can pull a mark far out, and the centre too.", "The U lowers the filled states of the shell that it acts on and raises the empty ones, so these figures depend on its size.", "The shares of the highest filled and the lowest empty state are means over any states that are degenerate with them. Those within 0.3 eV can differ, since a flatter band nearby can outweigh that state.", "The rest of the states lies in shells that aren't named, such as most elements' outer s, or in no orbital, as between the atoms. Most metals' empty p shells aren't projected on, so their neighbours' counts and shares take in part of that weight.", "The d shell of Y is wide enough to take in part of the neighbours' states, so its weight in the filled states can be too high.", "The remaining notes are on the crystal's structure and ground state.", "r²SCAN+U can choose the wrong magnetic order, or give one to a crystal that really has none.", "A U can give moments to a compound with one d electron that really has none, as it does the metal SrVO₃, and VO₂, whose ions really pair."], "caution": "The crystal's structure or ground state is in some doubt; see the notes after the results.", "structure": {"cell": {"a": 5.725, "b": 7.613, "c": 5.332}, "sites": [["Y", "4c", 0.0749, 0.25, 0.4768], ["Ti", "4a", 0, 0, 0], ["O", "4c", 0.4553, 0.25, 0.625], ["O", "8d", 0.1894, 0.5585, 0.6903]], "relaxed_in": "r²SCAN+U (U = 1.4 eV on Ti)", "starting_structure": "a measured one from the Crystallography Open Database"}, "values": {"filled_shells": {"Y 4d": {"electrons_per_atom": 1.2, "centre_eV": -5.45, "lower_mark_eV": -6.7, "upper_mark_eV": -3.8}, "Ti 3d": {"electrons_per_atom": 2.1, "centre_eV": -3.61, "lower_mark_eV": -6.5, "upper_mark_eV": -0.1}, "O 2p": {"electrons_per_atom": 5.0, "centre_eV": -4.94, "lower_mark_eV": -6.5, "upper_mark_eV": -3.6}}, "shares_within_0.3_eV_of_the_valence_band_top_percent": {"Ti 3d": 78, "O 2p": 17, "Y 4d": 4, "the rest": 2}, "shares_within_0.3_eV_of_the_conduction_band_bottom_percent": {"Ti 3d": 85, "O 2p": 7, "Y 4d": 6, "the rest": 2}, "shares_of_the_highest_filled_state_percent": {"Ti 3d": 75, "O 2p": 19, "Y 4d": 4, "the rest": 2}, "shares_of_the_lowest_empty_state_percent": {"Ti 3d": 93, "O 2p": 4, "Y 4d": 2, "the rest": 1}, "other_spins_edge_below_the_valence_band_top_eV": 3.06, "other_spins_edge_above_the_conduction_band_bottom_eV": 0.53, "top_and_bottom_have_opposite_spins": false}, "ground_state": {"method": "r²SCAN+U", "program": "our DFT code", "energy_above_hull_meV_per_atom": 0, "magnetic_order": "ferromagnetic"}, "notes_on_the_results": {"notes": ["The remaining notes are on the crystal's structure and ground state.", "Learned potentials relaxed some other structures of this formula and put them higher, and DFT didn't calculate them, so one may still be lower.", "The electrons with a U may settle in several states, and this is the lowest that a search found in this cell."]}, "run_times": {"this_property": ["Our DFT code, r²SCAN+U single point with density of states (20 atoms, 100 k-points, 880-point k-mesh for the density of states, spin-polarised): 41 s on 16 vCPUs (AMD EPYC)."]}}